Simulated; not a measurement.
{"formula": "LiBaGaSb2", "space_group": "I-4m2", "property": "band gap", "method": {"name": "HSE06, without phonons or spin–orbit coupling, but for the values that name the coupling", "program": "dft", "known_error": "In our tests on 27 semiconductors to which it gave under 1 eV, HSE06 missed the measured gap by 0.2 eV on average."}, "notes": ["The change that spin–orbit coupling makes to the gap is from HSE06 made self-consistent with it.", "The gap with the coupling is the one to compare with measurement.", "In our tests on 16 gaps under 4 eV, HSE06 with the coupling was 0.2 eV narrower than measured on average, and it can be 1 eV narrower in an ionic crystal."], "caution": "Some of these results are doubtful; see the notes after them.", "structure": {"cell": {"a": 4.376, "c": 14.396}, "sites": [["Li", "2a", 0, 0, 0], ["Ba", "2c", 0, 0.5, 0.25], ["Ga", "2b", 0, 0, 0.5], ["Sb", "4f", 0, 0.5, 0.6163]], "relaxed_in": "r²SCAN+rVV10", "starting_structure": "a calculated one from the Alexandria database"}, "values": {"band_gap_eV": 0.34, "gap_type": "direct", "valence_top_at": "Γ", "conduction_bottom_at": "Γ", "least_direct_gap_eV": 0.34, "band_gap_with_spin_orbit_eV": 0.17, "gap_type_with_spin_orbit": "indirect, but nearly direct", "least_direct_gap_with_spin_orbit_eV": 0.18}, "ground_state": {"method": "r²SCAN+rVV10", "program": "dft", "energy_above_hull_meV_per_atom": 13, "band_gap_eV": 0.16, "band_gap_with_spin_orbit_eV": 0.0, "magnetic_order": "none"}, "notes_on_the_results": {"notes": ["In so narrow a gap the coupling may have inverted the bands, which this calculation doesn't check."]}, "run_times": {"this_property": ["HSE06 single point with band energies, 3 runs (5 atoms, 147 k-points): from 24 s (bands at 3 k-points) to 32 s (bands at 5 k-points) on 16 vCPUs (Intel Xeon), summing to 84 s.", "HSE06+SOC single point with band energies, 4 runs (5 atoms, 147 k-points): from 61 s (bands at 1 k-point) to 5.0 min (bands at 9 k-points) on 16 vCPUs, summing to 15 min.", "Together these used 4.3 vCPU-hours."]}}